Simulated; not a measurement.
{"formula": "HfZrO4", "space_group": "P2_1", "property": "a dopant's or impurity's charge states, levels and formation energy", "of": {"defect": "Si on O's site", "site": ["O", "2a", 0.428, 0.1385, 0.3663]}, "series": ["Guests on O's site in HfZrO4 (P2_1)", "Si on O's site in different crystals"], "results": {"r²SCAN": {"method": {"name": "r²SCAN supercell at one k-point, searched from several starting structures in PBEsol, corrected for its size, and set against HSE06's band edges, with the energies of the states that are stable or nearly so from a larger supercell of 192 atoms", "program": "VASP 6.6.1 for the supercells and the alignment of the band edges, and our DFT code for the host's permittivities, gap in HSE06 and competing phases, with our own scripts for the search, the relaxations and the size correction", "known_error": "As it's run here, against 16 measured levels of s and p elements on a site (12 in Si or Ge), this method was 0.09 eV off on average, or 7% of the gap (34% at worst), where guessing mid-gap is 31% off. That passed our mark. It gave no value for 2 more. The tests of the method as it's run here weren't blind: the calculation, and our rules for which values count, were refined after results on those cases had been seen, though nothing was fitted to them. Formation energies were checked only for 8 interstitial 3d metals in Si, and were 0.43 eV (16%) from measured ones on average, and mostly too low.", "formation_energies": "They are VASP's, all lowered by 0.23 eV, which is our DFT code's difference from it on single points at a charge of +6, each with its own elements. That is because VASP's PAW files here are lighter. At a charge of −2 the shifted energy still lies about 0.13 eV below our DFT code's."}, "values": {"host_band_gap_in_HSE06_eV": 5.71, "stable_charges": [6, 2, 1, 0, -2], "further_charges_may_be_stable": true, "transition_levels": [{"charges": "+6/+2", "above_valence_band_eV": 3.44, "below_conduction_band_eV": 2.27}, {"charges": "+2/+1", "above_valence_band_eV": 3.81, "below_conduction_band_eV": 1.89}, {"charges": "+1/0", "above_valence_band_eV": 3.91, "below_conduction_band_eV": 1.79}, {"charges": "0/-2", "above_valence_band_eV": 4.52, "below_conduction_band_eV": 1.19}], "formation_energy_with_fermi_level_at_valence_band_top_eV": {"+6": -15.83, "+5": -12.21, "+4": -8.86, "+3": -5.09, "+2": -2.08, "+1": 1.73, "0": 5.64, "-1": 10.32, "-2": 14.68}, "formation_energy_with_fermi_level_in_mid_gap_eV": 1.29, "growth_for_these_energies": {"favours_the_defect": "most", "chemical_potentials_from_elements_at_0_K_eV": {"Si": -0.02, "O": -4.64}, "in_equilibrium_with": ["the phases into which the crystal would decompose, in its place", "solid ZrSi from the Materials Project", "solid ZrSiO₄ from the Materials Project", "solid ZrO₂ from the Materials Project"]}, "unpaired_electrons": {"+6": 0, "+2": 0, "+1": 1, "0": 0, "-2": 0}, "capture_of_a_carrier": {"charge_before": 2, "captures": "hole", "zero_phonon_line_eV": 3.01, "relaxation_energy_eV": 0.89, "mean_phonon_energy_meV": null, "huang_rhys_factor": null, "classical_barrier_to_nonradiative_capture_eV": null, "emission_peak_if_radiative_eV": 2.12, "emission_width_at_300_K_eV": 0.6}}, "bader_charges": {"method": "Bader's partition of r²SCAN's density in our DFT code, on VASP's structures and spins, in units of e. They are usually much smaller than formal charges.", "by_the_cell's_charge": {"+6": {"guest": 3.32, "atom_that_it_replaces": -1.34, "nearest_neighbours": [{"element": "O", "count": 6, "mean_charge": -1.49, "in_the_perfect_crystal": -1.36}]}, "+2": {"guest": 0.76, "atom_that_it_replaces": -1.34, "nearest_neighbours": [{"element": "O", "count": 2, "mean_charge": -1.52, "in_the_perfect_crystal": -1.36}]}, "+1": {"guest": 0.46, "atom_that_it_replaces": -1.34, "nearest_neighbours": [{"element": "O", "count": 2, "mean_charge": -1.5, "in_the_perfect_crystal": -1.36}]}, "0": {"guest": -0.21, "atom_that_it_replaces": -1.34, "nearest_neighbours": [{"element": "O", "count": 1, "mean_charge": -1.53, "in_the_perfect_crystal": -1.36}]}, "−2": {"guest": -1.16, "atom_that_it_replaces": -1.34, "nearest_neighbours": [{"element": "Hf", "count": 1, "mean_charge": 2.46, "in_the_perfect_crystal": 2.74}, {"element": "Zr", "count": 4, "mean_charge": 2.42, "in_the_perfect_crystal": 2.69}, {"element": "O", "count": 5, "mean_charge": -1.36, "in_the_perfect_crystal": -1.36}]}}}, "second_code": {"method": "Our DFT code repeated the stable states in r²SCAN as single points on VASP's structures and spins, with its own PAW files and its own energies of the elements. It then searched each for a lower electronic state, with the spin free and the atoms held. The structures, the band edges, any change in a larger supercell and any hydrogen-like estimate are taken from the first calculation, so those aren't checked.", "levels_above_valence_band": {"(+6/+2)": {"VASP_eV": 3.44, "dft_eV": 3.45, "difference_as_percent_of_the_gap": 0.3}, "(+2/+1)": {"VASP_eV": 3.81, "dft_eV": 3.84, "difference_as_percent_of_the_gap": 0.5}, "(+1/0)": {"VASP_eV": 3.91, "dft_eV": 3.93, "difference_as_percent_of_the_gap": 0.3}, "(0/−2)": {"VASP_eV": 4.52, "dft_eV": 4.53, "difference_as_percent_of_the_gap": 0.2}}, "formation_energy_from_the_elements_in_mid_gap": {"VASP_eV": 6.14, "dft_eV": 5.91, "difference_as_percent": -3.7}, "search_by_charge": {"+6": "It found no state more than 0.05 eV lower.", "+2": "It found no state more than 0.05 eV lower.", "+1": "It found no state more than 0.05 eV lower.", "0": "It found no state more than 0.05 eV lower.", "−2": "It found no state more than 0.05 eV lower."}}, "g0w0": {"method": "Our DFT code ran G₀W₀ from r²SCAN, without spin–orbit coupling, on the host's own cell, with a k-mesh of 3×3×3, and on the defect's closed shells, with the supercell's 96 sites and one k-point. A closed shell's quasiparticle gives the level with the atoms held, and our own code corrects that for the cell's size, taking its charge as a point. VASP's energy of the relaxation that follows is added where an electron leaves, and subtracted where one arrives. A level that takes several electrons at once is the mean of its steps. These levels weren't converged in the cell's size or checked against measurements, and a d or f level can depend strongly on the functional from which G₀W₀ starts.", "host's_gap_eV": 6.01, "levels": {"(+2/+1)": {"r²SCAN's_level_as_percent_of_HSE06's_gap": 67, "G₀W₀'s_level_above_its_valence_band_eV": 4.0, "as_percent_of_its_gap": 66, "steps": [{"from_charge": 2, "to_charge": 1, "G₀W₀'s_level_with_the_atoms_held_eV": 4.75, "r²SCAN's_relaxation_energy_in_the_first_supercell_eV": 0.73, "change_in_a_larger_supercell_eV": -0.01}]}, "(+1/0)": {"r²SCAN's_level_as_percent_of_HSE06's_gap": 69, "G₀W₀'s_level_above_its_valence_band_eV": 3.99, "as_percent_of_its_gap": 66, "steps": [{"from_charge": 0, "to_charge": 1, "G₀W₀'s_level_with_the_atoms_held_eV": 2.82, "r²SCAN's_relaxation_energy_in_the_first_supercell_eV": 1.18, "change_in_a_larger_supercell_eV": -0.01}]}, "(0/−2)": {"r²SCAN's_level_as_percent_of_HSE06's_gap": 79, "G₀W₀'s_level_above_its_valence_band_eV": 4.68, "as_percent_of_its_gap": 78, "steps": [{"from_charge": 0, "to_charge": -1, "G₀W₀'s_level_with_the_atoms_held_eV": 5.62, "r²SCAN's_relaxation_energy_in_the_first_supercell_eV": 0.7, "change_in_a_larger_supercell_eV": -0.01}, {"from_charge": -2, "to_charge": -1, "G₀W₀'s_level_with_the_atoms_held_eV": 3.52, "r²SCAN's_relaxation_energy_in_the_first_supercell_eV": 0.92, "change_in_a_larger_supercell_eV": 0.01}]}}}}, "HSE06": {"method": {"name": "HSE06 supercell at one k-point, with the atoms relaxed from where r²SCAN left them after a search in PBEsol, and corrected for its size, with r²SCAN's changes of energy in a larger supercell of 192 atoms", "program": "Our DFT code, after the semilocal runs in VASP 6.6.1, with our own scripts for the search, the relaxations and the size correction", "known_error": "As it's run here, against 18 measured levels of s and p elements on a site (13 in Si or Ge), this method was 0.08 eV off on average, or 9% of the gap (36% at worst), and mostly too high, where guessing mid-gap is 32% off. That passed our mark. The tests of the method as it's run here weren't blind: the calculation, and our rules for which values count, were refined after results on those cases had been seen, though nothing was fitted to them."}, "values": {"host_band_gap_eV": 5.74, "stable_charges": [6, 2, 1, 0, -2], "transition_levels": [{"charges": "+6/+2", "above_valence_band_eV": 3.57, "below_conduction_band_eV": 2.16}, {"charges": "+2/+1", "above_valence_band_eV": 3.96}, {"charges": "+1/0", "above_valence_band_eV": 3.99}, {"charges": "0/-2", "above_valence_band_eV": 4.63, "below_conduction_band_eV": 1.1}]}}, "DD-RSH-CAM": {"method": {"name": "DD-RSH-CAM supercell at one k-point, with the atoms relaxed from where r²SCAN left them after a search in PBEsol, and corrected for its size, with r²SCAN's changes of energy in a larger supercell of 192 atoms", "program": "Our DFT code, after the semilocal runs in VASP 6.6.1, with our own scripts for the search, the relaxations and the size correction", "known_error": "As it's run here, against 16 measured levels of s and p elements on a site (13 in Si or Ge), this method was 0.10 eV off on average, or 10% of the gap (42% at worst), and mostly too high, where guessing mid-gap is 31% off. That passed our mark. It gave no value for 2 more. The tests of the method as it's run here weren't blind: the calculation, and our rules for which values count, were refined after results on those cases had been seen, though nothing was fitted to them."}, "values": {"host_band_gap_eV": 6.72, "stable_charges": [6, 2, 1, 0, -2], "transition_levels": [{"charges": "+6/+2", "above_valence_band_eV": 4.33, "below_conduction_band_eV": 2.39}, {"charges": "+2/+1", "above_valence_band_eV": 4.63, "below_conduction_band_eV": 2.09}, {"charges": "+1/0", "above_valence_band_eV": 4.71, "below_conduction_band_eV": 2.01}, {"charges": "0/-2", "above_valence_band_eV": 5.28, "below_conduction_band_eV": 1.44}]}}}, "formation_energy_from_the_elements_in_mid_gap": {"about": "The guest comes from its element at 0 K, and any atom that it replaces returns to its own, so no compound limits their chemical potentials. The Fermi level is in the middle of HSE06's gap, and each method has its own lowest charge there. The elements have r²SCAN's structures and magnetic orders in each method, but for weak moments and moves worth under 0.05 eV, and any change that r²SCAN found in a larger supercell is added in each. Unless it's noted otherwise, the r²SCAN and rev-vdW-DF2 values are VASP's, shifted by our DFT code's difference from it on single points in r²SCAN. The HSE06 value comes from the same code and supercells as its levels, with no dispersion forces. The rev-vdW-DF2 value comes from single points in VASP on r²SCAN's structures and spins, at each charge within 0.5 eV of the lowest in r²SCAN. HSE06's and rev-vdW-DF2's formation energies haven't been checked against measurements. The shift of VASP's values is 0.23 eV downwards.", "r²SCAN": {"program": "VASP, shifted towards our DFT code", "charge": 6, "energy_eV": 5.91}, "HSE06": {"program": "our DFT code", "charge": 6, "energy_eV": 5.16, "by_charge_with_fermi_level_at_valence_band_top_eV": {"+6": -12.05, "+2": 2.24, "+1": 6.2, "0": 10.19, "−2": 19.45}}, "rev-vdW-DF2": {"program": "VASP, shifted towards our DFT code", "charge": 6, "energy_eV": 6.69}, "agreement": {"on_the_sign": "they agree", "spread_eV": 1.53}}, "explaining_quantities": {"about": "These are for the first supercell, and the charges that came out stable, except those whose energy is only an estimate. Each functional relaxes from the last one's structure, and stops once it's predicted to gain under 8 meV more (16 in r²SCAN, after its first step), so distances may be a few hundredths of an Å off its own minimum, or still the last one's. One k-point can split bonds that should be equal, by as much as 6% for a soft centre in a narrow gap, and so a splitting of that size doesn't show a real distortion. A guest's move off its site may be false too. Orbitals are Kohn–Sham ones at the supercell's one k-point, which misses the band edges, and count from that functional's own valence-band top with no correction for the cell's charge, so they aren't transition levels. The nearest atoms needn't all be bonded.", "host_band_edges_on_r²SCAN's_structure_with_the_mean_potentials_aligned": {"r²SCAN": {"valence_band_top_eV": 0.0, "conduction_band_bottom_eV": 4.57}, "HSE06": {"valence_band_top_eV": -0.73, "conduction_band_bottom_eV": 4.98}}, "host_static_permittivity_in_r²SCAN_principal_values": [20.5, 24.6, 25.8], "r²SCAN": {"moments_and_shares": "within VASP's atomic spheres", "nearest_atoms_of_the_replaced_atom_Å": {"Zr": [2.04, 2.15], "Hf": [2.13], "O": [2.53]}, "by_charge": {"+6": {"nearest_atoms_Å": {"O": [1.78, 1.79, 1.79, 1.79, 1.82]}, "guest_off_its_site_Å": 2.35, "largest_move_of_a_host_atom_Å": 2.12, "the_cell's_moment_μB": 0, "highest_filled_orbital": {"eV": -0.1, "percent_on_the_guest": 0}, "lowest_empty_orbital": {"eV": 4.33, "percent_on_the_guest": 0}}, "+2": {"nearest_atoms_Å": {"O": [1.73, 1.79, 2.47], "Zr": [2.52]}, "guest_off_its_site_Å": 1.12, "largest_move_of_a_host_atom_Å": 0.39, "the_cell's_moment_μB": 0, "highest_filled_orbital": {"eV": 2.15, "percent_on_the_guest": 25}, "lowest_empty_orbital": {"eV": 3.66, "percent_on_the_guest": 8}}, "+1": {"nearest_atoms_Å": {"O": [1.83, 1.84], "Zr": [2.5, 2.51]}, "guest_off_its_site_Å": 1.04, "largest_move_of_a_host_atom_Å": 0.34, "the_cell's_moment_μB": 1, "moment_on_the_guest_μB": 0.09, "highest_filled_orbital": {"eV": 2.89, "percent_on_the_guest": 12}, "lowest_empty_orbital": {"eV": 4.08, "percent_on_the_guest": 10}}, "0": {"nearest_atoms_Å": {"O": [1.8, 2.59], "Zr": [2.46, 2.55]}, "guest_off_its_site_Å": 0.9, "largest_move_of_a_host_atom_Å": 0.41, "the_cell's_moment_μB": 0, "highest_filled_orbital": {"eV": 2.51, "percent_on_the_guest": 23}, "lowest_empty_orbital": {"eV": 4.31, "percent_on_the_guest": 4}}, "-2": {"nearest_atoms_Å": {"Zr": [2.38, 2.52, 2.73, 2.86], "Hf": [2.48], "O": [2.6, 2.65, 2.77, 2.85, 2.87, 2.92, 2.95]}, "guest_off_its_site_Å": 0.76, "largest_move_of_a_host_atom_Å": 0.39, "the_cell's_moment_μB": 0, "highest_filled_orbital": {"eV": 2.88}, "lowest_empty_orbital": {"eV": 4.58, "percent_on_the_guest": 0}}}}, "HSE06": {"moments_and_shares": "Hirshfeld's and Voronoi's, in our DFT code", "nearest_atoms_of_the_replaced_atom_Å": {"Zr": [2.04, 2.15], "Hf": [2.14], "O": [2.53]}, "by_charge": {"+6": {"nearest_atoms_Å": {"O": [1.78, 1.78, 1.79, 1.79, 1.8]}, "guest_off_its_site_Å": 2.34, "largest_move_of_a_host_atom_Å": 2.11, "the_cell's_moment_μB": 0, "highest_filled_orbital": {"eV": -0.1, "percent_on_the_guest": 0}, "lowest_empty_orbital": {"eV": 5.55, "percent_on_the_guest": 0}}, "+2": {"nearest_atoms_Å": {"O": [1.72, 2.47], "Zr": [2.52]}, "guest_off_its_site_Å": 1.14, "largest_move_of_a_host_atom_Å": 0.4, "the_cell's_moment_μB": 0, "highest_filled_orbital": {"eV": 2.65, "percent_on_the_guest": 36}, "lowest_empty_orbital": {"eV": 4.83, "percent_on_the_guest": 19}}, "+1": {"nearest_atoms_Å": {"O": [1.81, 1.83], "Zr": [2.52, 2.53]}, "guest_off_its_site_Å": 1.06, "largest_move_of_a_host_atom_Å": 0.35, "the_cell's_moment_μB": 1, "moment_on_the_guest_μB": 0.21, "highest_filled_orbital": {"eV": 3.48, "percent_on_the_guest": 24}, "lowest_empty_orbital": {"eV": 5.19, "percent_on_the_guest": 21}}, "0": {"nearest_atoms_Å": {"O": [1.79, 2.59], "Zr": [2.48, 2.57]}, "guest_off_its_site_Å": 0.91, "largest_move_of_a_host_atom_Å": 0.43, "the_cell's_moment_μB": 0, "highest_filled_orbital": {"eV": 3.03, "percent_on_the_guest": 34}, "lowest_empty_orbital": {"eV": 5.5, "percent_on_the_guest": 13}}, "-2": {"nearest_atoms_Å": {"Zr": [2.39, 2.54, 2.72, 2.86], "Hf": [2.5], "O": [2.59, 2.65, 2.75, 2.83, 2.84, 2.91, 2.95]}, "guest_off_its_site_Å": 0.78, "largest_move_of_a_host_atom_Å": 0.39, "the_cell's_moment_μB": 0, "highest_filled_orbital": {"eV": 3.46, "percent_on_the_guest": 39}, "lowest_empty_orbital": {"eV": 5.75, "percent_on_the_guest": 1}}}}, "DD-RSH-CAM": {"moments_and_shares": "Hirshfeld's and Voronoi's, in our DFT code", "nearest_atoms_of_the_replaced_atom_Å": {"Zr": [2.03, 2.13], "Hf": [2.15], "O": [2.52]}, "by_charge": {"+6": {"nearest_atoms_Å": {"O": [1.76, 1.76, 1.78, 1.8]}, "guest_off_its_site_Å": 2.33, "largest_move_of_a_host_atom_Å": 2.09, "the_cell's_moment_μB": 0, "highest_filled_orbital": {"eV": -0.09, "percent_on_the_guest": 0}, "lowest_empty_orbital": {"eV": 6.52, "percent_on_the_guest": 0}}, "+2": {"nearest_atoms_Å": {"O": [1.7, 2.49], "Zr": [2.53]}, "guest_off_its_site_Å": 1.17, "largest_move_of_a_host_atom_Å": 0.42, "the_cell's_moment_μB": 0, "highest_filled_orbital": {"eV": 3.08, "percent_on_the_guest": 36}, "lowest_empty_orbital": {"eV": 5.81, "percent_on_the_guest": 19}}, "+1": {"nearest_atoms_Å": {"O": [1.78, 1.82], "Zr": [2.52, 2.54]}, "guest_off_its_site_Å": 1.1, "largest_move_of_a_host_atom_Å": 0.38, "the_cell's_moment_μB": 1, "moment_on_the_guest_μB": 0.2, "highest_filled_orbital": {"eV": 3.85, "percent_on_the_guest": 24}, "lowest_empty_orbital": {"eV": 6.19, "percent_on_the_guest": 20}}, "0": {"nearest_atoms_Å": {"O": [2.59], "Zr": [2.49, 2.56]}, "guest_off_its_site_Å": 0.94, "largest_move_of_a_host_atom_Å": 0.45, "the_cell's_moment_μB": 0, "highest_filled_orbital": {"eV": 3.45, "percent_on_the_guest": 35}, "lowest_empty_orbital": {"eV": 6.5, "percent_on_the_guest": 12}}, "-2": {"nearest_atoms_Å": {"Zr": [2.41, 2.54, 2.75, 2.89], "Hf": [2.51], "O": [2.61, 2.65, 2.74, 2.83, 2.86, 2.93, 2.95]}, "guest_off_its_site_Å": 0.8, "largest_move_of_a_host_atom_Å": 0.4, "the_cell's_moment_μB": 0, "highest_filled_orbital": {"eV": 3.84, "percent_on_the_guest": 40}, "lowest_empty_orbital": {"eV": 6.72, "percent_on_the_guest": 2}}}}}, "structure": {"host": {"relaxed_in": "r²SCAN", "relaxed_by": "our DFT code", "cell": {"a": 5.051, "b": 5.078, "c": 5.266, "beta": 90.03}, "sites": [["Hf", "2a", 0.2324, 0, 0.032], ["Zr", "2a", 0.234, 0.501, 0.4687], ["O", "2a", 0.0368, 0.2497, 0.7328], ["O", "2a", 0.0386, 0.7501, 0.7708], ["O", "2a", 0.428, 0.1385, 0.3663], ["O", "2a", 0.4337, 0.6431, 0.1328]], "starting_structure": "an ordered model of a disordered alloy, made by putting other elements into a structure from the Materials Project or the Crystallography Open Database and relaxing it with the learned potential PET-OMat"}, "defect_in_r²SCAN": {"supercell_vectors_Å": [[-0.005, 0.0, 10.532], [10.099, 0.0, 5.265], [-0.002, 10.155, 5.266]], "the_16_nearest_atoms_from_the_guest_by_charge_Å": {"+6": [["O", 1.21, 1.29, -0.08], ["O", -1.26, -1.25, 0.18], ["O", -0.93, 0.84, -1.27], ["O", 0.92, -0.87, -1.26], ["O", 1.06, -0.83, 1.19], ["O", -1.01, 0.92, 1.2], ["Hf", 2.73, -0.15, -0.39], ["Zr", -0.03, -0.01, 2.83], ["Hf", -2.8, 0.11, -0.43], ["Hf", -0.08, 2.78, -0.67], ["Hf", -0.23, -2.82, -0.67], ["O", -1.12, -1.86, -2.33], ["Zr", -0.26, -0.23, -3.22], ["O", -1.12, -1.71, 3.08], ["O", 3.36, 0.78, 1.39], ["O", 1.08, -3.61, 0.66]], "+2": [["O", -1.29, 0.75, 0.88], ["O", 1.05, 0.01, 1.44], ["O", -1.65, 0.82, -1.65], ["Zr", -0.42, 2.43, -0.49], ["Zr", 2.54, -0.6, -0.11], ["O", -1.47, -1.76, 1.25], ["O", 1.42, -2.44, 0.4], ["Hf", -0.51, -0.6, 2.75], ["Hf", -0.51, -0.55, -2.78], ["Zr", -2.84, -0.54, -0.12], ["Zr", -0.43, -2.91, -0.43], ["O", -1.94, -1.79, -1.58], ["O", 1.3, 2.79, 0.51], ["O", 0.58, -2.27, -2.22], ["O", 0.58, 2.83, -2.23], ["O", 3.23, 0.74, -1.68]], "+1": [["O", 0.98, 0.09, 1.54], ["O", -1.37, 0.77, 0.95], ["Zr", 2.43, -0.56, -0.1], ["Zr", -0.57, 2.4, -0.45], ["O", -1.91, 0.86, -1.65], ["O", -1.6, -1.75, 1.29], ["O", 1.29, -2.46, 0.45], ["Hf", -0.66, -0.5, -2.7], ["Hf", -0.63, -0.55, 2.75], ["Zr", -2.91, -0.49, -0.09], ["Zr", -0.54, -2.88, -0.39], ["O", 1.16, 2.82, 0.53], ["O", -2.09, -1.78, -1.55], ["O", 0.44, -2.25, -2.19], ["O", 0.45, 2.85, -2.19], ["O", 1.08, 0.26, -3.46]], "0": [["O", -1.13, 0.83, 1.13], ["Zr", 2.41, -0.4, 0.3], ["Zr", -0.49, 2.49, -0.2], ["O", 1.36, 0.35, 2.18], ["Hf", -0.65, -0.33, -2.49], ["O", -1.96, 1.03, -1.44], ["O", -1.52, -1.62, 1.52], ["Zr", -0.46, -2.76, -0.14], ["Zr", -2.81, -0.37, 0.14], ["O", 1.4, -2.43, 0.71], ["O", 0.49, -2.1, -1.93], ["Hf", -0.42, -0.38, 2.91], ["O", -2.07, -1.66, -1.34], ["O", 1.22, 2.95, 0.8], ["O", 1.13, 0.4, -3.19], ["O", 3.18, 0.92, -1.34]], "-2": [["Zr", 2.31, -0.3, 0.46], ["Hf", -0.7, -0.28, -2.37], ["Zr", -0.64, 2.44, 0.08], ["O", -1.69, 1.18, 1.58], ["O", -2.04, 1.1, -1.28], ["Zr", -0.57, -2.67, 0.01], ["O", 1.3, 0.45, 2.4], ["O", -1.68, -1.54, 1.7], ["Zr", -2.83, -0.22, 0.36], ["O", 1.31, -2.4, 0.86], ["O", -2.17, -1.55, -1.18], ["O", 0.29, -2.25, -1.89], ["Hf", -0.56, -0.22, 2.93], ["O", 1.04, 0.46, -3.09], ["O", 1.11, 3.0, 0.96], ["O", 3.07, 1.02, -1.19]]}}}, "notes": {"on all the methods": ["Charges from +6 to −2 were calculated, in a supercell of 96 atoms whose images lie 10.5 Å apart. There, at one mean-value k-point, away from Γ, VASP relaxed 328 defect structures with PBEsol, and then, with r²SCAN, the best at each charge that the defect held. A relaxation stops, often at its first step in the second functional, once it is predicted to gain under 4 meV more in the first or 8 meV in the second (16 after its first step), and that gain is counted. One that runs out of steps may have up to 50 meV left. The size correction (after Kumagai and Oba) uses a static permittivity of 20 to 26 by axis. Of the structures in PBEsol, 92 began from random distortions on the reported site, at charges of +6, +5, +4, +3, +2, +1, 0, −1 and −2, and one of these came to no usable end. Where PBEsol left other forms near the best there, the lowest few were relaxed in r²SCAN too. Last, 16 in PBEsol began from the best structure of a nearby charge. That stage found no clearly lower state that is counted. Since the first supercell's size can decide between close structures, five more of them, at charges of +6, +5 and +4, were relaxed in r²SCAN in a larger one too. No clearly lower state came of that. Each of three sites of O had its own search through the charges. The numbers here are for the site O3, on which the defect costs least in r²SCAN, to within 0.05 eV, at a charge of 0. Of the four sites that O has, only three were calculated.", "The levels on the other sites are only for information, and are from r²SCAN's energies in the first supercell, counted from HSE06's valence-band top. On O2 it costs 0.03 eV less in mid-gap, and has (+6/+3) at 3.64 eV; (+3/+2) at 3.87 eV; (+2/0) at 4.20 eV; (0/−2) at 4.60 eV. On O1 it costs 0.10 eV more in mid-gap, and has (+6/+5) at 3.54 eV; (+5/+4) at 3.55 eV; (+4/+3) at 3.75 eV; (+3/+2) at 3.78 eV; (+2/+1) at 4.05 eV; (+1/0) at 4.27 eV; (0/−2) at 4.68 eV.", "At a charge of +6 it has moved so far that it is really an interstitial beside a vacancy.", "Only the nearest neighbours are listed, so longer bonds may be left out.", "An element's sites are numbered in the order in which the structure lists them.", "Every value leaves out spin–orbit coupling, which in r²SCAN narrows the host's gap by 0.03 eV (1%).", "The host was relaxed with its symmetry kept. On a coarser k-mesh that both codes took, VASP's gap with the supercell's PAW files differs from our DFT code's in HSE06 by −0.027 eV (−0.5%), and in DD-RSH-CAM by −0.045 eV (−0.7%). The conduction-band bottom is set by our DFT code's gap, so depths below it from VASP's cells would change by as much against VASP's own.", "DD-RSH-CAM's share of exact exchange comes from the electronic permittivity in r²SCAN, and wasn't made self-consistent. Fitted to the screening in the random-phase approximation on r²SCAN's bands, its inverse range is 1.51 Å⁻¹.", "The search can still miss a lower structure. In 91 settled defects of a random sample, twelve further random starting structures at each charge that they held lowered the least energy at some Fermi level by over 0.1 eV in 11, in r²SCAN's first supercell. The median of those falls was 0.4 eV (17% of the gap), and the largest 1.9 eV. Counting unstable charges too, 27 of 424 states fell by over 0.1 eV. This record's values include no such further random structures.", "To scale any error here, 0.1 eV is 1.8% of this crystal's gap in HSE06. The tests and other runs of ours that the methods' notes cite mostly used earlier builds of the programs."], "on r²SCAN": ["Aligned by the mean electrostatic potential, HSE06's valence-band top lies 0.73 eV below r²SCAN's, and its conduction-band bottom 0.41 eV above r²SCAN's, whose gap is 4.57 eV with the supercell's settings. Unless it is said below, a deep level stays put while those edges move, so its depth changes by that edge's shift.", "With r²SCAN, VASP also relaxed the states that are stable or nearly so in a larger supercell, of 192 atoms whose images lie 14.3 Å apart, and corrected them likewise. That changed their energies by +0.70 eV at +6, +0.71 eV at +5, +0.31 eV at +4, +0.23 eV at +3, +0.02 eV at +2, +0.01 eV at +1, 0.00 eV at 0, −0.02 eV at −1 and −0.01 eV at −2. The results include those changes, while the structures are the first cell's. Any other charge takes the change of the nearest one that was repeated. Counting from the valence-band top, the first cell alone gave (+6/+2) at 3.61 eV; (+2/+1) at 3.83 eV; (+1/0) at 3.92 eV; (0/−2) at 4.52 eV. A still larger cell might move (+6/+2) and the formation energy by up to as much again, either way.", "The level (+6/+2) takes more than one electron at once (negative U), and there the charge +5 lies 0.18 eV higher, +4 lies 0.09 eV higher and +3 lies 0.43 eV higher. The level (0/−2) takes more than one electron at once (negative U), and there the charge −1 lies 0.16 eV higher.", "At a charge of −2, it has 4 Zr at 2.38 to 2.86 Å, 1 Hf at 2.48 Å and 5 O at 2.60 to 2.87 Å, where O had 2 Zr at 2.04 to 2.15 Å, 1 Hf at 2.14 Å and 3 O at 2.53 to 2.99 Å, and lies 0.8 Å off the site. At a charge of 0, it has 1 O at 1.80 Å, where O had 2 Zr at 2.04 to 2.15 Å and 1 Hf at 2.14 Å (of which 1 Hf is now 2.59 Å away and 2 Zr are now 2.46 to 2.55 Å away), and lies 0.9 Å off the site. At a charge of +1, with one unpaired electron and 48% of the atoms' spin on one Zr, it has 2 O at 1.83 Å, where O had 2 Zr at 2.04 to 2.15 Å and 1 Hf at 2.14 Å (of which 1 Hf is now 2.83 Å away and 2 Zr are now 2.51 Å away), and lies 1.0 Å off the site. At a charge of +2, it has 2 O at 1.73 to 1.79 Å, where O had 2 Zr at 2.04 to 2.15 Å and 1 Hf at 2.14 Å (of which 1 Hf is now 2.88 Å away and 2 Zr are now 2.52 to 2.61 Å away), and lies 1.1 Å off the site.", "At a charge of +4 it or the atoms near it can rearrange, but the best such structure that was found misses being stable by 0.09 eV where it comes nearest: it has 4 O at 1.69 to 1.88 Å, where O had 2 Zr at 2.04 to 2.15 Å and 1 Hf at 2.14 Å (of which 1 Hf is now 2.65 Å away and 2 Zr are now 2.44 to 3.89 Å away), and lies 1.7 Å off the site.", "These energies put the crystal 19 meV per atom above its competing phases of other formulas, which is within the functional's error, so it is taken as level with them, which narrows the chemical potentials' range or fixes them.", "At a charge of +2 the defect can capture a hole from the valence-band top, which frees 3.01 eV. The atoms then rearrange, by 16.8 amu^½ Å in mass-weighted distance, and give 0.89 eV to phonons, so the emission peaks at 2.12 eV. That relaxation includes its change of −0.21 eV from the first supercell to the larger one in r²SCAN, since that cell changed the two charges' energies unequally. Of the first supercell's 1.10 eV, 0.41 eV is the correction for the cell's size, mostly for the ions' polarisation beyond it. The motion and its forces are only those within the cell. An atom moves by 1.5 Å or more, even to the nearest copy of the final structure. Any error in HSE06's gap passes into these energies. This capture is at the level (+3/+2), 3.01 eV above the valence-band top and 2.70 eV below the conduction-band bottom. That isn't among the levels above, since the state at a charge of +3 misses being stable by 0.43 eV where it comes nearest. In that state, with one unpaired electron and 41% of the atoms' spin on one Zr, it has 4 O at 1.71 to 1.92 Å, where O had 2 Zr at 2.04 to 2.15 Å and 1 Hf at 2.14 Å (of which 1 Hf is now 2.61 Å away and 2 Zr are now 2.37 to 3.77 Å away), and lies 1.7 Å off the site. One pair of parabolas doesn't describe so long a move, so the phonons' energy, the Huang–Rhys factor and the barrier can't be trusted. The hole is taken from its band's edge, though by this method it first traps itself in this crystal, by 0.58 eV, which would lower the zero-phonon line by as much. In our tests of an earlier version of this method in GaN, emission peaks were 0.15 to 0.9 eV too low, or 4 to 26% of its gap.", "At a charge of +6 at least one starting structure didn't settle, or moved atoms too far out for this cell, and is left out. At a charge of +6 the correction for the cell's size is 2.6 eV. It takes the charge as a point, and hasn't been tested here at so high a charge, so what rests on that state is less sure than usual.", "O₂ is taken as no richer than at 1000 K and 1 bar, and all else is at 0 K. With the Fermi level less than 2.64 eV above the valence-band top its energy is below zero, so it would form until it had pushed the Fermi level back.", "The size correction reaches 2.6 eV in the first supercell, so the energy at a charge of +6, +5 and +4 is less sure. The charge +1 is stable by only 0.05 eV, which is within this method's error, so it may not be stable at all. HSE06 often makes so wide a gap too narrow, by a few tenths of an eV or, in the widest, by over 2 eV, so levels may lie further from one edge or both than is given, and one just inside the true gap may be missed. The edges' error also passes into the formation energies of charged states, and of those with a shallow or localised carrier.", "The chemical potentials rest on energies at 0 K in r²SCAN, by our DFT code, of the elements, the host and any competing phases, each relaxed within its symmetry and searched for lower magnetic states in small cells. Those phases were picked from lists of known and predicted crystals by earlier calculations and learned potentials' estimates, so one may have been missed. Unmeasured cells that seem to be only the host with a little of the guest weren't counted."], "on HSE06": ["Our DFT code then relaxed the perfect cell and nine of the defect's structures in HSE06, on the same lattice. The perfect cell's atoms moved by up to 0.02 Å, which gained 0.13 eV, and the defect's structures were given the same moves beforehand. The valence-band top and the gap of 5.74 eV are HSE06's by our DFT code for the crystal's own cell, whose atoms were relaxed likewise, but on a k-mesh and with its symmetry kept. That widened the gap by 0.03 eV.", "At each structure's end our DFT code searched for a lower electronic state, with the net spin free. The atoms were held in that search, so it can miss a state that is lower only once they have moved. For the states that count it found none more than 0.03 eV lower.", "With r²SCAN, VASP also relaxed the states that are stable or nearly so in a larger supercell, of 192 atoms whose images lie 14.3 Å apart, and corrected them likewise. That changed their energies by +0.70 eV at +6, +0.71 eV at +5, +0.31 eV at +4, +0.23 eV at +3, +0.02 eV at +2, +0.01 eV at +1, 0.00 eV at 0, −0.02 eV at −1 and −0.01 eV at −2. HSE06 wasn't run in that cell, and its energies at those charges are given the same changes. A still larger cell might move a level by up to as much again, either way. Any other charge takes the change of the nearest one that was repeated.", "As the Fermi level rises through the gap, the defect's charge goes from +6 to +2, then +1, then 0, then −2. (+6/+2) lies 3.57 eV above the valence-band top and 2.16 eV below the conduction-band bottom. It takes more than one electron at once (negative U), and there the charge −1 lies 0.21 eV higher.", "Counting from the valence-band top, the study from r²SCAN's energies, in HSE06's gap of 5.71 eV on r²SCAN's structure, has (+6/+2) at 3.44 eV; (+2/+1) at 3.81 eV; (+1/0) at 3.91 eV; (0/−2) at 4.52 eV.", "At a charge of −2, it has 4 Zr at 2.39 to 2.86 Å, 1 Hf at 2.50 Å and 6 O at 2.59 to 2.91 Å, where O had 2 Zr at 2.03 to 2.15 Å, 1 Hf at 2.15 Å and 3 O at 2.53 to 2.98 Å, and lies 0.8 Å off the site. At a charge of 0, it has 1 O at 1.79 Å, where O had 2 Zr at 2.03 to 2.15 Å and 1 Hf at 2.15 Å (of which 1 Hf is now 2.60 Å away and 2 Zr are now 2.48 to 2.57 Å away), and lies 0.9 Å off the site. At a charge of +1, with one unpaired electron and 61% of the atoms' spin on one Zr and one Si, it has 2 O at 1.82 Å, where O had 2 Zr at 2.03 to 2.15 Å and 1 Hf at 2.15 Å (of which 1 Hf is now 2.82 Å away and 2 Zr are now 2.53 Å away), and lies 1.1 Å off the site.", "At a charge of +4 it can rearrange, but the best such structure that was found misses being stable by 0.22 eV where it comes nearest: it has 4 O at 1.68 to 1.86 Å, where O had 2 Zr at 2.03 to 2.15 Å and 1 Hf at 2.15 Å (of which 1 Hf is now 2.65 Å away and 2 Zr are now 2.43 to 3.89 Å away), and lies 1.7 Å off the site.", "The defect's own relaxation in HSE06 gained 0.06 eV at +6, 0.06 eV at +5, 0.03 eV at +4, 0.03 eV at +3, 0.03 eV at +2, 0.03 eV at +1, 0.03 eV at 0, 0.02 eV at −1 and 0.03 eV at −2.", "The following capture's numbers are only for information, and aren't settled, since one of its two states isn't counted as stable. At a charge of +5 the defect can capture a hole from the valence-band top, which frees 3.80 eV. The atoms then move, by 4.9 amu^½ Å in mass-weighted distance, and give 1.31 eV to phonons, so the emission peaks at 2.49 eV. Of that relaxation, 0.24 eV is the correction for the cell's size, mostly for the ions' polarisation beyond it. The motion and its forces are only those within the cell. By the forces that set off that motion, the phonons' mean energy is 50 meV, and so the Huang–Rhys factor is 26. That makes the band 0.60 eV wide at half its height in the cold, and 0.70 eV at 300 K. The two states' parabolas cross 1.2 eV up, which is the classical barrier to capture without light. Any error in HSE06's gap passes into these energies. This capture is at the level (+6/+5), 3.80 eV above the valence-band top and 1.94 eV below the conduction-band bottom. That isn't among the levels above, since the state at a charge of +5 misses being stable by 0.23 eV where it comes nearest. In that state, with one unpaired electron and 55% of the atoms' spin on two Zr, it has 6 O at 1.76 to 1.80 Å, where O had 2 Zr at 2.03 to 2.15 Å and 1 Hf at 2.15 Å (of which 1 Hf is now 2.82 Å away and 2 Zr are now 2.77 to 4.15 Å away), and lies 2.2 Å off the site, and 2 O atoms have moved 2.1 to 2.3 Å towards the defect's site.", "At a charge of +6 at least one starting structure didn't settle, or moved atoms too far out for this cell, and is left out. At a charge of +6 the correction for the cell's size is 2.0 eV. It takes the charge as a point, and hasn't been tested here at so high a charge, so what rests on that state is less sure than usual.", "The charge +1 is stable by only 0.02 eV, which is within this method's error, so it may not be stable at all. HSE06 often makes so wide a gap too narrow, by a few tenths of an eV or, in the widest, by over 2 eV, so levels may lie further from one edge or both than is given, and one just inside the true gap may be missed."], "on DD-RSH-CAM": ["Our DFT code then relaxed the perfect cell and nine of the defect's structures in DD-RSH-CAM, on the same lattice. The perfect cell's atoms moved by up to 0.06 Å, which gained 0.25 eV, and the defect's structures were given the same moves beforehand. The valence-band top and the gap of 6.72 eV are DD-RSH-CAM's by our DFT code for the crystal's own cell, whose atoms were relaxed likewise, but on a k-mesh and with its symmetry kept. That widened the gap by 0.06 eV. DD-RSH-CAM's share of exact exchange falls from 100% at short range to 20% at long range, which is the inverse of the crystal's electronic permittivity, and is half way between at 0.3 Å. Where a band edge is made of d levels whose shell isn't full, DD-RSH-CAM's gap can be far too wide: by 1 to 3 eV in the monoxides from MnO to NiO (Liu et al., 2020, J. Phys.: Condens. Matter 32, 015502). In our tests it is 0.7 eV too wide in TiO₂, whose shell is empty, and in LiCoO₂, whose cobalt has no moment, it is 6.5 eV where HSE06 gives 4.2.", "At each structure's end our DFT code searched for a lower electronic state, with the net spin free. The atoms were held in that search, so it can miss a state that is lower only once they have moved. For the states that count it found none more than 0.03 eV lower.", "With r²SCAN, VASP also relaxed the states that are stable or nearly so in a larger supercell, of 192 atoms whose images lie 14.3 Å apart, and corrected them likewise. That changed their energies by +0.70 eV at +6, +0.71 eV at +5, +0.31 eV at +4, +0.23 eV at +3, +0.02 eV at +2, +0.01 eV at +1, 0.00 eV at 0, −0.02 eV at −1 and −0.01 eV at −2. DD-RSH-CAM wasn't run in that cell, and its energies at those charges are given the same changes. A still larger cell might move a level by up to as much again, either way. Any other charge takes the change of the nearest one that was repeated.", "As the Fermi level rises through the gap, the defect's charge goes from +6 to +2, then +1, then 0, then −2. (+6/+2) lies 4.33 eV above the valence-band top and 2.39 eV below the conduction-band bottom. It takes more than one electron at once (negative U), and there the charge +5 lies 0.14 eV higher, +4 lies 0.29 eV higher and +3 lies 0.56 eV higher. (+2/+1) lies 4.63 eV above the valence-band top and 2.09 eV below the conduction-band bottom. (+1/0) lies 4.71 eV above the valence-band top and 2.01 eV below the conduction-band bottom. (0/−2) lies 5.28 eV above the valence-band top and 1.44 eV below the conduction-band bottom. It takes more than one electron at once (negative U), and there the charge −1 lies 0.22 eV higher.", "Counting from the valence-band top, the study from r²SCAN's energies, in HSE06's gap of 5.7 eV, has (+6/+2) at 3.44 eV; (+2/+1) at 3.81 eV; (+1/0) at 3.91 eV; (0/−2) at 4.52 eV. That puts (+6/+2) 2.27 eV, (+2/+1) 1.89 eV, (+1/0) 1.79 eV and (0/−2) 1.19 eV below HSE06's conduction-band bottom.", "At a charge of −2, it has 4 Zr at 2.41 to 2.89 Å, 1 Hf at 2.51 Å and 6 O at 2.61 to 2.93 Å, where O had 2 Zr at 2.03 to 2.13 Å, 1 Hf at 2.16 Å and 3 O at 2.53 to 2.99 Å, and lies 0.8 Å off the site. At a charge of +1, with one unpaired electron and 61% of the atoms' spin on one Zr and one Si, it has 2 O at 1.78 to 1.82 Å, where O had 2 Zr at 2.03 to 2.13 Å and 1 Hf at 2.16 Å (of which 1 Hf is now 2.84 Å away and 2 Zr are now 2.53 Å away), and lies 1.1 Å off the site.", "At a charge of +4 it can rearrange, but the best such structure that was found misses being stable by 0.29 eV where it comes nearest: it has 4 O at 1.67 to 1.83 Å, where O had 2 Zr at 2.03 to 2.13 Å and 1 Hf at 2.16 Å (of which 1 Hf is now 2.67 Å away and 2 Zr are now 2.45 to 3.91 Å away), and lies 1.7 Å off the site.", "The defect's own relaxation in DD-RSH-CAM gained 0.24 eV at +6, 0.24 eV at +5, 0.12 eV at +4, 0.11 eV at +3, 0.11 eV at +2, 0.12 eV at +1, 0.12 eV at 0, 0.08 eV at −1 and 0.11 eV at −2.", "The following capture's numbers are only for information, and aren't settled, since one of its two states isn't counted as stable. At a charge of +5 the defect can capture a hole from the valence-band top, which frees 4.47 eV. The atoms then move, by 4.9 amu^½ Å in mass-weighted distance, and give 1.37 eV to phonons, so the emission peaks at 3.11 eV. Of that relaxation, 0.26 eV is the correction for the cell's size, mostly for the ions' polarisation beyond it. The motion and its forces are only those within the cell. By the forces that set off that motion, the phonons' mean energy is 51 meV, and so the Huang–Rhys factor is 27. That makes the band 0.62 eV wide at half its height in the cold, and 0.71 eV at 300 K. The two states' parabolas cross 1.8 eV up, which is the classical barrier to capture without light. Any error in DD-RSH-CAM's gap passes into these energies. This capture is at the level (+6/+5), 4.47 eV above the valence-band top and 2.25 eV below the conduction-band bottom. That isn't among the levels above, since the state at a charge of +5 misses being stable by 0.14 eV where it comes nearest.", "At a charge of +6 at least one starting structure didn't settle, or moved atoms too far out for this cell, and is left out. At a charge of +6 the correction for the cell's size is 1.9 eV. It takes the charge as a point, and hasn't been tested here at so high a charge, so what rests on that state is less sure than usual.", "The charge +1 is stable by only 0.04 eV, which is within this method's error, so it may not be stable at all."]}, "run_times": ["HSE06 single point, with a search for lower states, in our DFT code, 2 runs (96 atoms): 333 to 774 s each on 8 vCPUs (AMD EPYC, Intel Xeon).", "HSE06 relaxation, with a search for lower states, in our DFT code, 10 runs (96 atoms): 505 to 4,005 s each on 8 vCPUs (AMD EPYC, Intel Xeon).", "HSE06 band edges of the host in our DFT code (12 atoms): 17 s on 16 vCPUs (AMD EPYC).", "HSE06 relaxation of the host's own cell in our DFT code (12 atoms): 60 s on 8 vCPUs (Intel Xeon).", "HSE06 band edges of the host in our DFT code (12 atoms): 54 s on 8 vCPUs (Intel Xeon).", "DD-RSH-CAM single point, with a search for lower states, in our DFT code, 2 runs (96 atoms): 471 to 1,252 s each on 8 vCPUs (AMD EPYC).", "DD-RSH-CAM relaxation, with a search for lower states, in our DFT code, 10 runs (96 atoms): 1,147 to 5,821 s each on 8 vCPUs (AMD EPYC, Intel Xeon).", "DD-RSH-CAM band edges of the host in our DFT code (12 atoms): 31 s on 16 vCPUs (AMD EPYC).", "DD-RSH-CAM relaxation of the host's own cell in our DFT code (12 atoms): 119 s on 8 vCPUs (AMD EPYC).", "DD-RSH-CAM band edges of the host in our DFT code (12 atoms): 67 s on 8 vCPUs (AMD EPYC).", "HSE06 single point of a reference in our DFT code, 2 runs (2 atoms): 10 to 11 s each on 8 vCPUs (AMD EPYC).", "r²SCAN single point, with a search for lower states, in our DFT code, 6 runs (96 atoms): 56 to 423 s each on 8 vCPUs (AMD EPYC, Intel Xeon).", "r²SCAN single point of a reference in our DFT code, 2 runs (2 atoms): 3 to 9 s each on 8 vCPUs (AMD EPYC).", "G₀W₀ of the host in our DFT code (12 atoms): 27 s on 16 vCPUs (AMD EPYC).", "G₀W₀ of a doped supercell in our DFT code, 3 runs (96 atoms): 100 to 155 s each on 16 vCPUs (Intel Xeon)."]}